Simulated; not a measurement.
{"formula": "C14H14Br4O5", "space_group": "P-1", "property": "relaxed structure and formation energy", "method": {"name": "r²SCAN+rVV10", "program": "dft", "known_error": "On molecular and organic crystals with hydrogen in our tests, none with a Hubbard U, it put 14 formation energies 0.1 eV per atom below their measured enthalpies, and made volumes 5% too small, on average. Its competing phases and elements may have used any of our builds. Put on one zero, their energies agreed within 0.13 meV per atom in nine of ten, but about one magnetic run in fifty ended in another state."}, "notes": ["The hull is built from a list of measured and predicted phases of these elements, in the same method. Most of those were relaxed by a learned potential and then loosely by DFT, which in a few left the potential's cell as it was.", "The formation energy leaves out zero-point energy, which matters with so much hydrogen.", "The cohesive energy is relative to free atoms, and not to free molecules.", "An organic compound can lie far above the hull and still keep, since its bonds change only over high barriers.", "The groups are judged by their atoms' distances, and leave out bonds to metals.", "A label such as C1 counts that element's sites, in the structure's order.", "The formation energy is relative to graphite, H₂ molecules, O₂ molecules and solid Br₂.", "Our list of phases has no other structure of this formula, so none was compared.", "In a crystal of molecules, the gap in r²SCAN+rVV10 was typically 35 to 45% narrower than by G₀W₀ in our tests."], "values": {"formation_energy_eV_per_atom": -0.301, "energy_above_hull_meV_per_atom": 236, "cohesive_energy_eV_per_atom": 4.65, "band_gap_eV": 3.74, "gap_is_direct": false, "least_direct_gap_eV": 3.79, "density_g_per_cm3": 2.31, "volume_Å3_per_atom": 11.3, "magnetic_order": "none", "covalent_groups_of_non_metals_per_formula_unit": {"C7H6Br2O2": 2, "H2O": 1}, "dimensions_of_bonding": 0, "is_polar": false, "nearest_neighbours_Å": {"H–O": 0.97, "C–H": 1.08, "C–O": 1.34, "C–C": 1.38, "C–Br": 1.89}, "neighbours": {"C1 and C12": "3 C at 1.38 to 1.51 Å", "C2, C7, C8 and C13": "1 H at 1.08 Å and 2 C at 1.38 to 1.39 Å (C–C–C 118 to 120°)", "C3 and C14": "2 H at 1.09 to 1.10 Å (106 to 107° apart), 1 O at 1.42 to 1.43 Å and 1 C at 1.50 to 1.51 Å (O–C–C 112 to 113°)", "C4, C6, C9 and C11": "2 C at 1.38 to 1.40 Å (122° apart) and 1 Br at 1.89 to 1.91 Å", "C5 and C10": "1 O at 1.34 to 1.35 Å and 2 C at 1.39 to 1.41 Å", "H1, H4, H5, H6, H9, H11, H12 and H14": "1 C at 1.08 to 1.10 Å", "H2, H3 and H7": "1 O at 0.98 Å, facing 1 O at 1.77 to 1.84 Å (O–H···O 144 to 172°)", "H8 and H13": "1 O at 0.99 Å, facing 1 O at 1.70 Å (O–H···O 172 to 179°)", "H10": "1 O at 0.97 Å, facing 1 Br at 2.49 Å (O–H···Br 120°)", "O1, O2, O4 and O5": "1 H at 0.97 to 0.99 Å and 1 C at 1.34 to 1.43 Å", "O3": "2 H at 0.98 Å (105° apart)", "Br1, Br2, Br3 and Br4": "1 C at 1.89 to 1.91 Å"}, "lowest_mixture_of_other_formulas": [{"formula": "(H3O)Br", "space_group": "R3m", "share_of_atoms": 0.473, "formation_energy_eV_per_atom": -0.827, "structure_is_from": "the Materials Project"}, {"formula": "C", "share_of_atoms": 0.378}, {"formula": "(H3O)Br·2H2O", "space_group": "Cc", "share_of_atoms": 0.149, "formation_energy_eV_per_atom": -0.978, "structure_is_from": "the Materials Project"}], "energy_above_that_mixture_meV_per_atom": 236}, "structure": {"cell": {"a": 6.738, "b": 8.335, "c": 15.445, "alpha": 99.71, "beta": 92.9, "gamma": 100.96}, "sites": [["C", "2i", 0.0144, 0.4366, 0.1768], ["C", "2i", 0.0136, 0.348, 0.2451], ["C", "2i", 0.0441, 0.6479, 0.9174], ["C", "2i", 0.0634, 0.4321, 0.3312], ["C", "2i", 0.0666, 0.6111, 0.1951], ["C", "2i", 0.1113, 0.6911, 0.2827], ["C", "2i", 0.1121, 0.6036, 0.3517], ["C", "2i", 0.3759, 0.1926, 0.7538], ["C", "2i", 0.3755, 0.2561, 0.6763], ["C", "2i", 0.412, 0.4264, 0.676], ["C", "2i", 0.4162, 0.3052, 0.8324], ["C", "2i", 0.4499, 0.5371, 0.7568], ["C", "2i", 0.4538, 0.4755, 0.8348], ["C", "2i", 0.4845, 0.7207, 0.756], ["H", "2i", 0.0272, 0.7865, 0.7688], ["H", "2i", 0.1047, 0.8097, 0.1407], ["H", "2i", 0.0573, 0.0617, 0.0923], ["H", "2i", 0.0883, 0.3609, 0.0442], ["H", "2i", 0.1508, 0.586, 0.9481], ["H", "2i", 0.1505, 0.6684, 0.419], ["H", "2i", 0.1682, 0.9394, 0.0346], ["H", "2i", 0.2555, 0.83, 0.8942], ["H", "2i", 0.3483, 0.06, 0.7523], ["H", "2i", 0.3707, 0.405, 0.5507], ["H", "2i", 0.3649, 0.2379, 0.2657], ["H", "2i", 0.3747, 0.7432, 0.707], ["H", "2i", 0.4, 0.1157, 0.1362], ["H", "2i", 0.4837, 0.5614, 0.897], ["O", "2i", 0.067, 0.6879, 0.1256], ["O", "2i", 0.1297, 0.8207, 0.9251], ["O", "2i", 0.1683, 1.0011, 0.0947], ["O", "2i", 0.4149, 0.4925, 0.602], ["O", "2i", 0.4665, 0.816, 0.8395], ["Br", "2i", 0.0651, 0.3057, 0.4224], ["Br", "2i", 0.1661, 0.9262, 0.3101], ["Br", "2i", 0.3294, 0.1083, 0.5663], ["Br", "2i", 0.4166, 0.2236, 0.9405]], "relaxed_in": "r²SCAN+rVV10", "before_relaxation": {"source": "a measured one from the Crystallography Open Database", "space_group": "P-1", "cell": {"a": 7.034, "b": 8.484, "c": 15.569, "alpha": 99.68, "beta": 91.69, "gamma": 101.66}, "sites": [["C", "2i", 0.011, 0.4318, 0.178], ["C", "2i", 0.0119, 0.3454, 0.2446], ["C", "2i", 0.0438, 0.6492, 0.9159], ["C", "2i", 0.0595, 0.4253, 0.3301], ["C", "2i", 0.0618, 0.6041, 0.1966], ["C", "2i", 0.1051, 0.6804, 0.2837], ["C", "2i", 0.1068, 0.5946, 0.3501], ["C", "2i", 0.3795, 0.2031, 0.7516], ["C", "2i", 0.3809, 0.2647, 0.6744], ["C", "2i", 0.4144, 0.4321, 0.6737], ["C", "2i", 0.4189, 0.3145, 0.8294], ["C", "2i", 0.4515, 0.5406, 0.7531], ["C", "2i", 0.4545, 0.4812, 0.8303], ["C", "2i", 0.4871, 0.7223, 0.7525], ["H", "2i", 0.0198, 0.7683, 0.7676], ["H", "2i", 0.061, 0.781, 0.135], ["H", "2i", 0.068, 0.042, 0.1], ["H", "2i", 0.0716, 0.3627, 0.0511], ["H", "2i", 0.135, 0.595, 0.941], ["H", "2i", 0.1389, 0.6483, 0.4074], ["H", "2i", 0.173, 0.958, 0.041], ["H", "2i", 0.241, 0.829, 0.902], ["H", "2i", 0.3532, 0.0911, 0.7512], ["H", "2i", 0.375, 0.413, 0.561], ["H", "2i", 0.385, 0.2427, 0.268], ["H", "2i", 0.392, 0.7428, 0.7117], ["H", "2i", 0.435, 0.113, 0.134], ["H", "2i", 0.4805, 0.5537, 0.8832], ["O", "2i", 0.062, 0.6806, 0.1281], ["O", "2i", 0.1304, 0.8209, 0.9231], ["O", "2i", 0.1667, 0.9982, 0.0939], ["O", "2i", 0.4178, 0.4966, 0.5996], ["O", "2i", 0.4757, 0.8162, 0.8351], ["Br", "2i", 0.0602, 0.3002, 0.4199], ["Br", "2i", 0.1611, 0.9125, 0.3108], ["Br", "2i", 0.3382, 0.1174, 0.5659], ["Br", "2i", 0.4193, 0.2331, 0.9354]]}}, "measured": ["Measured at an unlisted temperature: a = 7.034 Å, b = 8.484 Å, c = 15.569 Å, α = 99.68°, β = 91.69° and γ = 101.66° (Wu et al., Acta Crystallographica E, 2007; COD 2211761). The relaxed volume is 6.6% smaller. In the measured cell, the relaxed fractional coordinates put every atom but H within 0.13 Å of its measured place, and every H within 0.35 Å. A measured place of H is often rough, above all where it was found with X-rays, which hardly see H and put it too near the atom that it is bonded to."], "notes_on_the_results": {"notes": ["DFT reaches this structure both by itself and after a learned potential has taken the relaxation's first steps. No distortion of lower symmetry was looked for, except any that an order of spins or orbitals brings, so the crystal may be unstable against one.", "Its volume ends 7% smaller than in the measured structure from which it began. The calculation leaves out thermal and zero-point expansion.", "The strongest bonds, judged by their lengths, form separate C₇H₆O₂Br₂ and H₂O groups, and the shortest contact between those is H–O at 1.70 Å. Between atoms other than H it is O–O at 2.68 Å.", "No moments survive from a start with parallel spins.", "The band gap is indirect, from Γ to the zone-boundary point k = (0.5, −0.5, 0). The least direct gap lies at a point near k = (−0.17, 0.33, 0.08). Here k is in the reciprocal axes of the conventional cell."]}, "run_times": {"relaxation_and_ground_state": ["The learned potential PET-MAD, first guess at the structure, which DFT may not use (74 atoms): 34 s on 4 vCPUs (AMD EPYC).", "r²SCAN+rVV10 single point, 2 runs (74 atoms, spin-polarised): 16 s (12 k-points) and 25 s (18 k-points) on 16 vCPUs (Intel Xeon).", "r²SCAN+rVV10 relaxation, 3 runs (74 atoms): from 16 s (8 k-points, 11 steps) to 36 s (18 k-points, 13 steps) on 16 vCPUs, summing to 84 s.", "r²SCAN+rVV10 single point with band energies, 4 runs (74 atoms, 12 k-points): from 16 s (bands at 45 k-points) to 49 s (bands at 59 k-points) on 16 vCPUs, summing to 1.8 min.", "Together these used 64 vCPU-minutes."]}}